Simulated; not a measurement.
{"formula": "NaMnBr2Cl", "space_group": "Cmcm", "property": "electric field gradients and quadrupole couplings", "method": {"name": "r²SCAN+U+rVV10 (U = 1.7 eV on Mn)", "program": "dft", "known_error": "In our tests on 74 crystals, none a known magnet or with a U, 83 quadrupole couplings lay typically 10% from the measured ones, but small ones can be far off, and in four salts with nearly degenerate d orbitals Fe's Mössbauer splittings were mostly 1.6 to 3 times too large."}, "notes": ["The gradients are for atoms at rest. Vzz is the tensor's principal value of largest size. A coupling is the size of eQVzz/h, for the isotope's tabulated quadrupole moment Q (Stone, IAEA, INDC(NDS)-0833, 2021).", "The gradients are those of the magnetic state, whose order, uneven filling of the orbitals or slight distortion can give a site a gradient or an asymmetry that the structure's symmetry forbids. Where it makes a site's atoms differ, the largest is given. An NQR line leaves out the hyperfine field of that order, which would split it.", "The remaining notes are on the crystal's structure and ground state.", "In our tests on five chlorides and bromides, the gap in r²SCAN with a U was up to 1.5 eV too narrow.", "r²SCAN+U+rVV10 can choose the wrong magnetic order, or give one to a crystal that really has none."], "values": {"sites": {"Na": {"Vzz_1e21_V_per_m2": 0.23, "asymmetry": 0.38, "isotope": "23Na", "quadrupole_coupling_size_MHz": 0.566, "highest_NQR_line_MHz": 0.29}, "Mn": {"Vzz_1e21_V_per_m2": 0.47, "asymmetry": 0.52, "isotope": "55Mn", "quadrupole_coupling_size_MHz": 3.77, "highest_NQR_line_MHz": 1.08}, "Br": {"Vzz_1e21_V_per_m2": -14.3, "asymmetry": 0.29, "isotope": "79Br", "quadrupole_coupling_size_MHz": 107, "highest_NQR_line_MHz": 54.2}, "Cl": {"Vzz_1e21_V_per_m2": 7.15, "asymmetry": 0.73, "Vzz_axis": "along c", "isotope": "35Cl", "quadrupole_coupling_size_MHz": 14.1, "highest_NQR_line_MHz": 7.67}}}, "structure": {"cell": {"a": 3.889, "b": 12.908, "c": 9.551}, "sites": [["Na", "4c", 0, 0.2712, 0.25], ["Mn", "4a", 0, 0, 0], ["Br", "8f", 0, 0.3632, 0.5593], ["Cl", "4c", 0, 0.9263, 0.25]], "relaxed_in": "r²SCAN+U+rVV10 (U = 1.7 eV on Mn)", "starting_structure": "a calculated one from the Alexandria database"}, "ground_state": {"method": "r²SCAN+U+rVV10", "program": "dft", "energy_above_hull_meV_per_atom": 20, "magnetic_order": "antiferromagnetic"}, "notes_on_the_results": {"notes": ["By Löwdin's projections, Cl's p orbital along the axis of Vzz holds 1.84 electrons, and the two across it 1.93 each on average. These counts move charge from anions to cations, so they compare only between sites with like neighbours, and to about 0.03 electron. In our tests an imbalance of under 0.2 electron followed the gradient poorly."]}, "run_times": {"this_property": ["r²SCAN+U+rVV10 single point with electric field gradients (20 atoms, 80 k-points, spin-polarised): 34 s on 16 vCPUs (Intel Xeon).", "r²SCAN+U+rVV10 single point (20 atoms, 80 k-points, spin-polarised): 31 s on 16 vCPUs (Intel Xeon).", "Together these used 17 vCPU-minutes."]}}